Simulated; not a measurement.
{"formula": "Ca2Sn", "space_group": "Pnma", "property": "Seebeck coefficient against doping and temperature", "of": {"carriers": "electrons"}, "method": {"name": "Boltzmann equation at a constant relaxation time, on r²SCAN's bands with spin–orbit coupling", "program": "The DFT code and BoltzTraP2 26.3.1", "known_error": "In our tests on 18 doped crystals with gaps under 1 eV in r²SCAN, it missed 76 measured coefficients by 24 μV/K in the median, and nine in ten by under 100. Our checks add no k-points between the lines that a note describes, so a value can occasionally be off by several times what they show, above all where many bands cross near an edge, as in a supercell."}, "notes": ["Each mass is that of one parabolic band with as many electrons and the same conductivity or Seebeck coefficient. Those are of the electrons alone, and count the undoped crystal's own among them.", "The values without an axis are for grains of all orientations side by side.", "While one sign of carrier conducts, the coefficient depends on how the relaxation time changes with energy, and not on its length. The second set of values has scattering in proportion to the density of states, which in doped crystals missed measurements by more, nearly always falling short, and sometimes had the wrong sign.", "Doping only moves the Fermi level in the static crystal's bands, which is crude at 10²¹ per cm³. Phonon drag and polarons are left out, and whether the crystal can be so doped or so heated isn't calculated."], "caution": "Some of these results are doubtful; see the notes after them.", "values": {"net_doping_per_cm3": [1e+18, 1e+19, 1e+20, 1e+21], "seebeck_coefficient_microvolt_per_K": {"300 K": [-406, -229, -120, -37], "600 K": [-165, -342, -203, -78], "900 K": [-85, -180, -253, -112]}, "seebeck_coefficient_with_scattering_by_density_of_states_microvolt_per_K": {"300 K": [-313, -127, -24, -8], "600 K": [-85, -211, -83, -17], "900 K": [18, -50, -127, -32]}, "seebeck_coefficient_by_axis_microvolt_per_K": {"a": {"300 K": [-417, -245, -137, -46], "600 K": [151, -288, -226, -91], "900 K": [134, 39, -252, -123]}, "b": {"300 K": [-390, -210, -101, -40], "600 K": [-382, -341, -187, -78], "900 K": [-291, -318, -249, -110]}, "c": {"300 K": [-467, -290, -146, -24], "600 K": [-287, -385, -217, -65], "900 K": [-185, -260, -262, -108]}}, "conductivity_over_relaxation_time_1e18_per_ohm_m_s": {"300 K": [0.096, 0.92, 7.4, 45], "600 K": [0.27, 0.76, 6.4, 43], "900 K": [1.3, 1.4, 5.5, 39]}, "conductivity_over_relaxation_time_by_axis_1e18_per_ohm_m_s": {"a": {"300 K": [0.043, 0.42, 3.9, 32], "600 K": [0.3, 0.45, 3.7, 31], "900 K": [1.6, 1.5, 3.5, 28]}, "b": {"300 K": [0.2, 1.8, 12, 64], "600 K": [0.34, 1.3, 10, 61], "900 K": [1.3, 1.7, 8.2, 55]}, "c": {"300 K": [0.046, 0.49, 6.2, 40], "600 K": [0.18, 0.57, 5.5, 37], "900 K": [0.87, 1.0, 4.7, 33]}}, "undoped_seebeck_coefficient_microvolt_per_K": {"300 K": -96, "600 K": -72, "900 K": -73}, "undoped_seebeck_coefficient_with_scattering_by_density_of_states_microvolt_per_K": {"300 K": -196, "600 K": -15, "900 K": 26}, "undoped_seebeck_coefficient_by_axis_microvolt_per_K": {"a": {"300 K": 422, "600 K": 226, "900 K": 143}, "b": {"300 K": -561, "600 K": -357, "900 K": -285}, "c": {"300 K": -183, "600 K": -206, "900 K": -174}}, "undoped_conductivity_over_relaxation_time_1e18_per_ohm_m_s": {"300 K": 0.0048, "600 K": 0.26, "900 K": 1.3}, "undoped_conductivity_over_relaxation_time_by_axis_1e18_per_ohm_m_s": {"a": {"300 K": 0.006, "600 K": 0.34, "900 K": 1.7}, "b": {"300 K": 0.0063, "600 K": 0.28, "900 K": 1.3}, "c": {"300 K": 0.0022, "600 K": 0.16, "900 K": 0.86}}, "undoped_carriers_of_each_sign_per_cm3": {"300 K": 2.9e+16, "600 K": 2e+18, "900 K": 1.2e+19}, "fermi_level_above_the_conduction_band_bottom_eV": {"300 K": [-0.05, 0.02, 0.12, 0.31], "600 K": [-0.13, -0.06, 0.08, 0.29], "900 K": [-0.16, -0.13, 0.01, 0.26]}, "conductivity_mass_in_electron_masses": {"300 K": [0.29, 0.31, 0.38, 0.62], "600 K": [0.39, 0.4, 0.44, 0.66], "900 K": [0.5, 0.5, 0.53, 0.72]}, "seebeck_mass_in_electron_masses": {"300 K": [0.51, 0.57, 0.97, 1.2], "600 K": [0.88, 0.91, 1.1, 1.3], "900 K": [1.1, 1.1, 1.2, 1.4]}, "highest_power_factor_over_relaxation_time_1e10_W_per_m_K2_s": {"300 K": 12, "600 K": 31, "900 K": 52}, "doping_at_that_power_factor_per_cm3": {"300 K": 2e+20, "600 K": 3e+20, "900 K": 5e+20}, "seebeck_coefficient_at_that_power_factor_microvolt_per_K": {"300 K": -93, "600 K": -134, "900 K": -147}, "with_a_coefficient_of_at_least_100_microvolt_per_K": {"highest_power_factor_over_relaxation_time_1e10_W_per_m_K2_s": {"300 K": 11}, "doping_at_that_power_factor_per_cm3": {"300 K": 2e+20}, "seebeck_coefficient_at_that_power_factor_microvolt_per_K": {"300 K": -100}}, "gap_of_these_bands_eV": 0.29}, "structure": {"cell": {"a": 7.926, "b": 5.067, "c": 9.532}, "sites": [["Ca", "4c", 0.0216, 0.25, 0.1839], ["Ca", "4c", 0.1574, 0.25, 0.5715], ["Sn", "4c", 0.2508, 0.25, 0.8921]], "relaxed_in": "r²SCAN", "starting_structure": "a calculated one from the Materials Project"}, "ground_state": {"method": "r²SCAN", "program": "dft", "energy_above_hull_meV_per_atom": 0, "magnetic_order": "none"}, "notes_on_the_results": {"notes": ["The undoped crystal's own electrons and holes change the coefficient by 10 μV/K or more up to 10¹⁹ per cm³ at 600 K and up to 10²⁰ at 900 K, and the second set's often at heavier doping and lower temperature too. Those values hang on the gap, and on giving electrons and holes the same relaxation time. r²SCAN usually makes a gap too narrow. HSE06 gives these bands a gap of 0.37 eV.", "The bands have a gap of 0.29 eV, against a gap of 0.31 eV without spin–orbit coupling.", "Within 0.3 eV of their bottom, the conduction bands have minima at Γ (one valley), at the zone-boundary point k = (0, 0.5, 0.5) (one valley, shared by 2 bands, 0.08 eV higher) and at a point near k = (0, 0.39, 0) (2 valleys, 0.13 eV higher). Here k is in the reciprocal axes of the conventional cell. Valleys with a barrier of under 15 meV between them count as one. Where two bands cross, the interpolation can make the crossing look like a valley.", "The sums count the calculated bands' states within 1.2 eV of the band edges, with BoltzTraP2's limit on the Fermi function's argument (fd._FD_XMAX) set to 60. For the second set, our script finds the mean squared velocity at each energy in bins of 0.005 meV, on up to eight randomly shifted k-meshes.", "BoltzTraP2 interpolated the bands from 781 k-points that symmetry leaves distinct, and misses further points near the edges by about 1 meV. The crystal's lattice planes lie up to 9.5 Å apart, so each k-point near a band edge was put on a line of 12 across the zone, at right angles to those planes. As a check, the sums were repeated with lines of half as many, and with a Fourier series that is smoother from one line to the next, and on a coarser mesh of the interpolated bands, each time with other random shifts. That changes the given tables of Seebeck coefficients and conductivities by 5% or less, with a coefficient's size taken as at least 86 μV/K and at most 500.", "The undoped values hang on the gap, and the coefficient above all on the assumption that electrons and holes have the same relaxation time. At 900 K the two sets disagree even in its sign, so the bands alone don't settle it. At 300 K they hold only for a perfect crystal, since a real one's defects can outnumber so few carriers.", "The highest power factor is sought among the dopings of 10¹⁷ to 10²¹ per cm³ that give the coefficient the carriers' own sign, and leave the Fermi level within 0.5 eV of the gap. At 300 K its coefficient is under 100 μV/K in size, so the carriers' own conduction of heat would leave a poor thermoelectric.", "The remaining notes are on the crystal's structure and ground state.", "In r²SCAN, a gap as narrow as this crystal's is often half the real one, or less."]}, "run_times": {"this_property": ["r²SCAN+SOC single point with band energies, 6 runs (12 atoms, 54 k-points): from 32 s (bands at 28 k-points) to 2.7 min (bands at 247 k-points) on 16 vCPUs, summing to 8.0 min.", "BoltzTraP2, band interpolation and Boltzmann transport, 4 runs (12 atoms, 16 bands): from 23 s to 66 s (both of those: 781 irreducible k-points) on 4 vCPUs (Intel Xeon), summing to 2.7 min.", "BoltzTraP2, band interpolation and search for valleys (12 atoms, 16 bands, 293 irreducible k-points): 8 s on 4 vCPUs (AMD EPYC).", "Together these used 2.3 vCPU-hours."]}}